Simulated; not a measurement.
{"formula": "Cs3TlCe2Se6", "space_group": "C2/m", "property": "spin–orbit splittings at the band edges", "method": {"name": "r²SCAN with spin–orbit coupling", "program": "dft", "known_error": "In our tests on 11 semiconductors with no atom heavier than tellurium, r²SCAN's split-off energies were typically 5% under the measured ones (in Carrier and Wei, arXiv:cond-mat/0403409), while its gaps are usually too narrow, and its spin splittings have had only one test against measurement (Sakano et al., arXiv:1205.3005)."}, "notes": ["The bands, and so the gap, were made self-consistent with spin–orbit coupling, with no atom moved.", "The crystal has an inversion, which with time reversal keeps every level twofold, so no band's spins are split.", "Coordinates of k are in the reciprocal axes of the conventional cell.", "The remaining notes are on the crystal's structure and ground state.", "r²SCAN leaves the 4f electron of trivalent Ce at the Fermi level, which can make an insulator a metal. A partly filled 4f shell has several states in r²SCAN, and a calculation can end in one that is up to 0.1 eV per atom above the lowest.", "Without spin–orbit coupling, a narrow gap in r²SCAN+rVV10 of a compound of Sb, Te, Hg or Tl can be too wide as well as too narrow."], "caution": "The crystal's structure or ground state is in some doubt; see the notes after the results.", "structure": {"cell": {"a": 7.678, "b": 13.214, "c": 8.556, "beta": 106.97}, "sites": [["Cs", "2a", 0, 0, 0], ["Cs", "4g", 0, 0.3498, 0], ["Tl", "2d", 0, 0.5, 0.5], ["Ce", "4h", 0, 0.1682, 0.5], ["Se", "4i", 0.1927, 0, 0.684], ["Se", "8j", 0.2491, 0.1858, 0.3059]], "relaxed_in": "r²SCAN+rVV10", "starting_structure": "a calculated one from the Alexandria database"}, "values": {"r²SCAN_gap_without_the_coupling_eV": 0.6, "r²SCAN_gap_with_the_coupling_eV": 0.52, "valence_top_at": "zone-boundary point k = (0, 0, 0.5)", "conduction_bottom_at": "zone-boundary point k = (0, 0, 0.5)", "valence_spin_splitting_meV": 0, "valence_spin_splitting_coefficient_α_eV_Å": 0, "conduction_spin_splitting_meV": 0, "conduction_spin_splitting_coefficient_α_eV_Å": 0}, "ground_state": {"method": "r²SCAN+rVV10", "program": "dft", "energy_above_hull_meV_per_atom": 30, "magnetic_order": "none"}, "notes_on_the_results": {"notes": ["Without the coupling, neither edge is a threefold level that lies clear of the other bands, so no split-off energy is given.", "The remaining notes are on the crystal's structure and ground state.", "Its Ce comes out tetravalent, with no moment, which is doubtful in a compound without N, O, F or Cl: in our tests Ce was trivalent in all 30 such compounds that had a gap and a measured structure, though most of their formulas ask for that. So the real crystal, if it exists, may have moments on Ce, and then a narrower gap or none, whatever the method's usual error."]}, "run_times": {"this_property": ["r²SCAN single point, 2 runs (12 atoms): 14 s (3×3×3 k-mesh) and 27 s (100 k-points) on 4 vCPUs (Intel Xeon).", "r²SCAN single point with band energies (12 atoms, 63 k-points, bands at 118 k-points): 23 s on 16 vCPUs (Intel Xeon).", "r²SCAN single point with band energies (12 atoms, 63 k-points, bands at 5 k-points): 25 s on 4 vCPUs (Intel Xeon).", "r²SCAN+SOC single point with band energies (12 atoms, 36 k-points, with a search for the band edges over many further k-points): 43 s on 16 vCPUs (Intel Xeon).", "Together these used 22 vCPU-minutes."]}}